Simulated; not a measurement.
{"formula": "Ti2IrN", "space_group": "R-3m", "property": "Bader charges", "method": {"name": "r²SCAN, with Bader's analysis of the density", "program": "our DFT code", "known_error": "In our tests on over 100 crystals, our DFT code's and VASP's mean charges of an element differed by 0.01 e in the median, and by about 0.3 e at most, in perchlorates, where our DFT code's match a calculation with all the electrons."}, "notes": ["A Bader charge is not an oxidation state: in a salt it's usually smaller, and in an alloy it also counts how the atoms share the space.", "Our own script averages the atoms' charges, and gives any maximum of the density on a bond between two like atoms of a non-metal or metalloid to those atoms.", "Electrons between the atoms, as in an electride, count as an atom's unless the density has a maximum there.", "The values leave out spin–orbit coupling."], "values": {"mean_charges_e": {"Ti": 1.59, "Ir": -1.34, "N": -1.83}, "mean_basin_volumes_Å3": {"Ti": 8.7, "Ir": 21.2, "N": 10.7}}, "structure": {"cell": {"a": 2.923, "c": 19.997}, "sites": [["Ti", "6c", 0, 0, 0.2265], ["Ir", "3a", 0, 0, 0], ["N", "3b", 0, 0, 0.5]], "relaxed_in": "r²SCAN", "starting_structure": "a calculated one from the Alexandria database"}, "ground_state": {"method": "r²SCAN", "program": "our DFT code", "energy_above_hull_meV_per_atom": 111, "magnetic_order": "none"}, "run_times": {"this_property": ["Our DFT code, r²SCAN single point with Bader charges (4 atoms, 5,488 k-points): 34 s on 4 vCPUs (Intel Xeon)."]}}